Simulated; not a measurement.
{"formula": "LaCeO2Se", "space_group": "P3m1", "property": "orbital make-up of the electronic states", "method": {"name": "r²SCAN, with Löwdin's projections of the states", "program": "our DFT code", "known_error": "In our tests on 61 crystals, our DFT code and VASP agreed within 0.05 eV on a centre and 1 point on a share nine times in ten, but another choice of orbitals often changes a share by 10 to 60% of itself, and typically moves a centre by 0.1 eV, or by 0.3 for an early metal's d and 0.7 for a metal's p."}, "notes": ["Our DFT code projects the states on free atoms' orbitals, made orthogonal by Löwdin's method, and our own script averages over energy, so counts and shares are approximate.", "A shell's centre is the mean energy of the middle 80% of its filled states, over all its element's atoms, and its marks are the means around their 10% and 90% points. Its count includes its share of the bonds, so a formally empty shell has one too.", "What a shell has below the lowest energy that is counted, as in the 2s bands of N, O and F, is left out, so its count can be short.", "Energies are from the valence-band top, and states are counted down to −12 eV. A shell may have gaps between its marks, so its centre is a mean and needn't be a level. Weight in a distant band can pull a mark far out, and the centre too.", "The shares of the highest filled and the lowest empty state are means over any states that are degenerate with them. Those within 0.3 eV can differ, since a flatter band nearby can outweigh that state.", "The rest of the states lies in shells that aren't named, such as most elements' outer s, or in no orbital, as between the atoms. Most metals' empty p shells aren't projected on, so their neighbours' counts and shares take in part of that weight.", "The d shells of La and Ce are wide enough to take in part of the neighbours' states, so their weight in the filled states can be too high.", "The f shell of La is empty in the free atom, so its count is mixed in from other states, and its weight in the filled states depends much on the projection.", "r²SCAN puts the empty f levels of La too low, so their share of the lowest empty states can be too high.", "These states are calculated without spin–orbit coupling, which would split Ce 4f and Se 4p.", "The remaining notes are on the crystal's structure and ground state.", "r²SCAN leaves the 4f electron of trivalent Ce at the Fermi level, which can make an insulator a metal. A partly filled 4f shell has several states in r²SCAN, and a calculation can end in one that is up to 0.1 eV per atom above the lowest.", "Beside the open 4f shell of trivalent Ce, Eu or Yb, the gap in r²SCAN usually opens at the 4f levels, and was 4 to 8 times too narrow in our tests on five oxides.", "r²SCAN can choose the wrong magnetic order, or give one to a crystal that really has none."], "caution": "The crystal's structure or ground state is in some doubt; see the notes after the results.", "values": {"filled_shells": {"La 5d": {"electrons_per_atom": 1.3, "centre_eV": -4.58, "lower_mark_eV": -5.4, "upper_mark_eV": -3.0}, "La 4f": {"electrons_per_atom": 0.2, "centre_eV": -3.78, "lower_mark_eV": -5.0, "upper_mark_eV": -2.5}, "Ce 5d": {"electrons_per_atom": 1.3, "centre_eV": -4.55, "lower_mark_eV": -5.4, "upper_mark_eV": -3.0}, "Ce 4f": {"electrons_per_atom": 1.2, "centre_eV": -0.49, "lower_mark_eV": -3.8, "upper_mark_eV": 0.0}, "O 2p": {"electrons_per_atom": 4.7, "centre_eV": -4.56, "lower_mark_eV": -5.3, "upper_mark_eV": -3.4}, "Se 4p": {"electrons_per_atom": 4.6, "centre_eV": -3.19, "lower_mark_eV": -4.6, "upper_mark_eV": -2.5}}, "shares_within_0.3_eV_of_the_valence_band_top_percent": {"Ce 4f": 94, "O 2p": 2, "La 5d": 1, "Ce 5d": 1, "La 4f": 1, "Se 4p": 1, "the rest": 1}, "shares_within_0.3_eV_of_the_conduction_band_bottom_percent": {"Ce 4f": 73, "Ce 5d": 13, "La 5d": 6, "La 4f": 3, "O 2p": 2, "the rest": 2}, "shares_of_the_highest_filled_state_percent": {"Ce 4f": 98, "Se 4p": 1, "O 2p": 1}, "shares_of_the_lowest_empty_state_percent": {"Ce 4f": 38, "Ce 5d": 31, "La 5d": 23, "La 4f": 3, "O 2p": 3, "the rest": 2}, "other_spins_edge_below_the_valence_band_top_eV": 2.0, "other_spins_edge_above_the_conduction_band_bottom_eV": 0.25, "top_and_bottom_have_opposite_spins": false}, "structure": {"cell": {"a": 4.061, "c": 7.136}, "sites": [["La", "1a", 0, 0, 0], ["Ce", "1b", "1/3", "2/3", 0.4219], ["O", "1a", 0, 0, 0.3368], ["O", "1b", "1/3", "2/3", 0.0888], ["Se", "1c", "2/3", "1/3", 0.7072]], "relaxed_in": "r²SCAN", "starting_structure": "a calculated one from the Open Quantum Materials Database"}, "ground_state": {"method": "r²SCAN", "program": "our DFT code", "energy_above_hull_meV_per_atom": 1, "magnetic_order": "ferromagnetic", "kind_of_order_is_decided_in_this_method": false}, "notes_on_the_results": {"notes": ["The remaining notes are on the crystal's structure and ground state.", "The magnetic order is undecided, since the lowest states are too close to rank with confidence.", "The gap depends on the order: in r²SCAN and on the same k-points, another state, with opposed spins and no net moment, has a gap that is 0.06 eV wider."]}, "run_times": {"this_property": ["Our DFT code, r²SCAN single point with density of states (5 atoms, 256 k-points, 2,048-point k-mesh for the density of states, spin-polarised): 47 s on 16 vCPUs (Intel Xeon)."]}}